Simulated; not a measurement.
{"formula": "Nb2FePdSn2", "space_group": "I-42d", "property": "spin–orbit splittings at the band edges", "method": {"name": "r²SCAN with spin–orbit coupling", "program": "dft", "known_error": "In our tests on 11 semiconductors with no atom heavier than tellurium, r²SCAN's split-off energies were typically 5% under the measured ones (in Carrier and Wei, arXiv:cond-mat/0403409), while its gaps are usually too narrow, and its spin splittings have had only one test against measurement (Sakano et al., arXiv:1205.3005)."}, "notes": ["The bands, and so the gap, were made self-consistent with spin–orbit coupling, with no atom moved.", "Coordinates of k are in the reciprocal axes of the conventional cell.", "The remaining notes are on the crystal's structure and ground state.", "r²SCAN puts the magnetic metals Cr, Fe and Co too low in energy beside many of their compounds, so one that has been made can seem unstable, most of all where that element is among its competing phases.", "In an intermetallic compound, boride, carbide or silicide of a transition metal, the gap in r²SCAN can be too wide as well as too narrow."], "structure": {"cell": {"a": 6.101, "c": 12.091}, "sites": [["Nb", "8d", 0.2289, 0.25, 0.125], ["Fe", "4a", 0, 0, 0], ["Pd", "4b", 0, 0, 0.5], ["Sn", "8d", 0.7554, 0.25, 0.125]], "relaxed_in": "r²SCAN", "starting_structure": "a calculated one from the Open Quantum Materials Database"}, "values": {"r²SCAN_gap_without_the_coupling_eV": 0.66, "r²SCAN_gap_with_the_coupling_eV": 0.65, "valence_top_at": "near k = (0.48, 0.48, 0.58)", "conduction_bottom_at": "near k = (0, 0, 0.83)", "valence_spin_splitting_meV": 12, "conduction_spin_splitting_meV": 0}, "ground_state": {"method": "r²SCAN", "program": "dft", "energy_above_hull_meV_per_atom": 48, "magnetic_order": "none"}, "notes_on_the_results": {"notes": ["Without the coupling, neither edge is a threefold level that lies clear of the other bands, so no split-off energy is given.", "Spins at the valence edge: the band's two branches lie 12 meV apart. The edge is a valley away from the k-points at which time reversal makes them meet, so it has no linear coefficient. Of such points the band comes nearest to the edge at the zone-boundary point k = (0.5, 0.5, 0), 7.1 meV lower, near which its branches part by 2αk, with α of 0.14 eV Å along [1 1 0] and next to nothing across it.", "Spins at the conduction edge: the band's two branches lie within 1 meV of each other. The edge lies 0.087 Å⁻¹ from the zone-boundary point k = (0, 0, 1), where time reversal makes them meet, and 18 meV lower than the band there. That is more than the splitting, so the edge has been moved by something else, and no linear coefficient describes it."]}, "run_times": {"this_property": ["r²SCAN+SOC single point with band energies (12 atoms, 75 k-points, with a search for the band edges over many further k-points): 50 s on 16 vCPUs (AMD EPYC)."]}}